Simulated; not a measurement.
{"material": "amorphous Al₈₄Y₁₆ oxide", "family": "amorphous high-κ oxides", "design": {"base": "Al", "second": "Y", "second_percent": 16, "third": null, "third_percent": 0, "fourth": null, "fourth_percent": 0, "nitrogen": 0}, "nominal_atomic_percent": {"Al": 33.6, "O": 60.0, "Y": 6.4}, "method": "One cell of this glass, which learned potentials quenched from the melt and DFT then relaxed. One cell's values scatter about the glass's. Springs kept the hot anions from pairing. So fast a quench leaves more disorder than a real glass has, and the composition may really crystallise or unmix. VASP then calculated the cells in r²SCAN+rVV10 at one k-point, without spin. A cell counts as relaxed if no force is over 0.15 eV/Å. A learned potential proposes how the ions follow a strain or a field, and directions in which it slides are pinned. That can leave one cell's modulus a fifth too high. The moduli are Voigt's averages, an upper bound. Neighbours are counted within 1.32 times the cation's usual distance to its three nearest anions, and their means are over the cations. The mean bond length averages each kind of bond's median. The formation energy is from the elements' crystals and molecules, whose runs had their own cutoff and k-meshes, with no correction. The electrons' responses are plain r²SCAN's. The spectrum is of independent electrons on a finer mesh, with the empty bands raised by HSE06's shift. Tauc's line is fitted where α is 30,000 to 200,000 per cm, and no gap is given where it ends well below the cells' lowest transitions. The index is at 633 nm, from ε∞ in a finite field, with that spectrum's dispersion.", "check_against_measurements": {"summary": "Against measurements on dense films and bulk glasses of oxides and oxynitrides, this method's mean error, and its root-mean-square error in a change, were: density 1% low and 5% (45 cases); Young's modulus 18% low and 21% (29 cases); index 1% high and 3% (34 cases); dielectric constant κ 3% low and 37% (76 cases); Tauc gap 13% low and 23% (31 cases, and 1 with no value). Over amorphous materials of all sorts, they were 1% high and 2% for 50 bond lengths, and 1% high and 13% for 53 coordination numbers. No formation energy or thermal conductivity was compared.", "properties": {"density": {"bar": "met", "least_change_taken_as_resolved": "12%"}, "Young's modulus": {"bar": "missed, with an error in a change of 21% (23% among films), against a bar of 11% and 64% for predicting no change", "least_change_taken_as_resolved": "26%"}, "refractive index": {"bar": "missed, with an error in a change of 4.1% among films, against a bar of 3.5% and 19% for predicting no change", "least_change_taken_as_resolved": "7%"}, "dielectric constant κ": {"bar": "missed, with an error in a change of 37% (45% among films), against a bar of 15% and 90% for predicting no change", "least_change_taken_as_resolved": "57%"}, "Tauc gap": {"bar": "missed, with an error in a change of 23%, against a bar of 9% and 39% for predicting no change", "least_change_taken_as_resolved": "26%"}, "mean bond length": {"bar": "missed, with an error in a change of 2.7% among films, against a bar of 2% and 22% for predicting no change", "least_change_taken_as_resolved": "4%"}, "mean coordination number": {"bar": "missed, with an error in a change of 13% (15% among films), against a bar of 10% and 69% for predicting no change", "least_change_taken_as_resolved": "17%"}}}, "atoms_in_the_cell": {"Al": 34, "O": 60, "Y": 6}, "density_g_per_cm3": 3.589, "youngs_modulus_gpa": 157.957, "mean_coordination": 4.7, "mean_bond_length_angstrom": 1.902, "formation_energy_ev_per_atom": -3.352, "static_dielectric_constant": 9.421, "refractive_index": 1.735, "tauc_gap_ev": 6.013, "bulk_modulus_gpa": 134.374, "shear_modulus_gpa": 60.562, "electronic_dielectric_constant": 2.96, "hse06_gap_between_levels_at_gamma_ev": 5.502, "failures": [], "structure_from_the_learned_potential": {"cubic_cell_side_angstrom": 10.386, "positions_angstrom": {"Al": [[0.659, 10.222, 6.863], [6.896, 0.993, 3.113], [1.181, 1.466, 3.108], [1.868, 2.749, 5.717], [3.913, 5.222, 1.531], [8.501, 3.824, 9.147], [6.153, 1.199, 8.103], [5.761, 8.008, 8.561], [2.806, 8.367, 6.69], [4.166, 8.308, 3.727], [9.074, 0.08, 4.368], [6.219, 7.089, 2.54], [5.462, 5.662, 5.014], [2.745, 8.2, 1.492], [0.927, 5.737, 6.209], [5.138, 10.341, 5.666], [3.682, 10.193, 8.774], [9.091, 5.916, 1.92], [7.482, 4.141, 3.463], [8.284, 5.625, 6.206], [1.297, 5.864, 0.195], [8.56, 8.915, 1.56], [1.844, 0.857, 0.696], [6.633, 5.579, 0.057], [8.286, 9.613, 7.191], [5.633, 9.465, 0.957], [4.167, 2.69, 9.736], [4.74, 3.336, 6.576], [9.096, 0.745, 9.565], [9.607, 3.01, 1.143], [6.696, 2.263, 0.687], [1.348, 4.67, 3.247], [0.667, 9.174, 9.579], [7.155, 8.283, 5.053]], "O": [[4.723, 6.593, 3.737], [2.895, 6.548, 0.795], [4.288, 7.936, 7.644], [2.737, 1.155, 2.317], [2.421, 8.084, 3.196], [8.956, 4.062, 2.36], [9.296, 9.475, 0.051], [7.561, 5.972, 2.983], [3.589, 2.687, 5.395], [0.583, 5.42, 1.776], [5.435, 0.901, 4.206], [8.111, 1.599, 4.317], [8.417, 4.316, 5.072], [6.652, 2.765, 2.422], [3.951, 9.077, 5.322], [0.891, 5.823, 4.462], [6.05, 0.672, 1.487], [0.602, 2.014, 1.517], [8.191, 4.963, 7.859], [6.291, 2.478, 6.893], [1.396, 1.463, 6.807], [5.535, 5.877, 1.396], [5.685, 1.826, 9.636], [0.552, 0.796, 9.617], [7.049, 3.877, 10.184], [6.745, 9.691, 6.099], [1.864, 9.426, 0.586], [5.705, 6.363, 9.189], [4.266, 3.623, 0.791], [3.071, 1.273, 9.79], [9.554, 7.644, 2.263], [9.954, 9.234, 8.02], [4.709, 5.09, 6.459], [4.685, 0.436, 7.404], [2.03, 4.755, 9.456], [6.912, 8.262, 1.206], [3.878, 3.377, 8.165], [0.34, 0.112, 3.754], [1.353, 8.994, 5.842], [0.64, 7.309, 9.778], [9.986, 4.005, 10.097], [8.204, 10.147, 2.767], [8.439, 1.818, 0.462], [2.231, 6.674, 6.86], [9.38, 0.417, 6.21], [3.038, 4.5, 2.865], [6.118, 8.519, 3.7], [9.769, 6.492, 6.599], [6.901, 6.618, 5.652], [7.685, 0.417, 8.417], [9.222, 2.408, 8.323], [2.177, 9.449, 8.206], [7.444, 8.202, 8.046], [5.854, 4.121, 4.301], [8.834, 8.713, 4.982], [1.167, 2.964, 4.073], [4.376, 8.715, 1.901], [8.32, 6.132, 0.259], [5.06, 9.353, 9.656], [1.158, 4.056, 6.684]], "Y": [[4.364, 2.619, 3.196], [0.463, 8.039, 4.088], [3.67, 5.753, 8.256], [1.099, 2.894, 8.636], [8.399, 2.492, 6.238], [9.117, 7.027, 8.756]]}}, "structure_relaxed_by_dft": {"cubic_cell_side_angstrom": 10.371, "positions_angstrom": {"Al": [[0.662, 10.204, 6.864], [6.89, 0.996, 3.105], [1.182, 1.464, 3.103], [1.864, 2.747, 5.712], [3.906, 5.211, 1.528], [8.485, 3.814, 9.134], [6.153, 1.193, 8.082], [5.751, 7.993, 8.547], [2.799, 8.354, 6.678], [4.158, 8.302, 3.721], [9.059, 0.083, 4.368], [6.205, 7.079, 2.537], [5.444, 5.651, 5.0], [2.74, 8.187, 1.49], [0.919, 5.729, 6.197], [5.119, 10.337, 5.656], [3.677, 10.182, 8.759], [9.082, 5.905, 1.919], [7.476, 4.131, 3.459], [8.261, 5.622, 6.205], [1.301, 5.852, 0.195], [8.549, 8.901, 1.559], [1.847, 0.856, 0.697], [6.62, 5.573, 0.057], [8.273, 9.598, 7.172], [5.624, 9.453, 0.951], [4.166, 2.688, 9.718], [4.74, 3.321, 6.558], [9.085, 0.744, 9.544], [9.598, 3.009, 1.139], [6.683, 2.263, 0.682], [1.335, 4.663, 3.238], [0.668, 9.166, 9.564], [7.131, 8.272, 5.059]], "O": [[4.701, 6.581, 3.726], [2.894, 6.54, 0.797], [4.279, 7.93, 7.634], [2.738, 1.149, 2.316], [2.414, 8.078, 3.193], [8.955, 4.055, 2.364], [9.284, 9.459, 0.055], [7.548, 5.961, 2.973], [3.581, 2.681, 5.381], [0.58, 5.416, 1.77], [5.426, 0.896, 4.193], [8.094, 1.602, 4.317], [8.403, 4.32, 5.065], [6.657, 2.763, 2.416], [3.939, 9.065, 5.318], [0.88, 5.816, 4.452], [6.046, 0.674, 1.48], [0.61, 2.014, 1.508], [8.168, 4.955, 7.853], [6.292, 2.471, 6.872], [1.394, 1.459, 6.799], [5.523, 5.872, 1.394], [5.683, 1.823, 9.612], [0.554, 0.788, 9.606], [7.035, 3.873, 10.17], [6.728, 9.693, 6.089], [1.867, 9.413, 0.583], [5.69, 6.351, 9.174], [4.278, 3.611, 0.794], [3.07, 1.273, 9.773], [9.54, 7.633, 2.267], [9.939, 9.227, 8.014], [4.705, 5.075, 6.448], [4.671, 0.448, 7.389], [2.051, 4.726, 9.465], [6.902, 8.253, 1.207], [3.874, 3.357, 8.14], [0.336, 0.111, 3.743], [1.347, 8.98, 5.837], [0.649, 7.298, 9.756], [9.973, 4.002, 10.079], [8.191, 10.126, 2.773], [8.429, 1.821, 0.456], [2.23, 6.66, 6.842], [9.375, 0.416, 6.202], [3.023, 4.486, 2.855], [6.1, 8.503, 3.703], [9.751, 6.483, 6.598], [6.878, 6.605, 5.643], [7.675, 0.404, 8.41], [9.206, 2.394, 8.318], [2.17, 9.438, 8.194], [7.429, 8.182, 8.014], [5.843, 4.114, 4.288], [8.81, 8.703, 4.997], [1.152, 2.961, 4.072], [4.372, 8.697, 1.893], [8.308, 6.118, 0.26], [5.058, 9.346, 9.634], [1.147, 4.051, 6.681]], "Y": [[4.362, 2.617, 3.182], [0.458, 8.036, 4.086], [3.665, 5.74, 8.238], [1.101, 2.883, 8.632], [8.418, 2.5, 6.229], [9.104, 7.022, 8.747]]}}, "run_times": ["melt and quench on the learned potential PET-MAD-S 1.6 (with VASP's single points, to correct its pressure), 6 runs (100 atoms): 2,383 to 8,723 s each on 4 vCPUs (AMD EPYC, Intel Xeon).", "r²SCAN+rVV10 relaxation in VASP, 6 runs (100 atoms): 163 to 638 s each on 16 vCPUs (AMD EPYC, Intel Xeon).", "r²SCAN response to a field in VASP, 4 runs (100 atoms): 770 to 1,742 s each on 16 vCPUs (AMD EPYC, Intel Xeon).", "r²SCAN+rVV10 force constants in VASP, 4 runs (100 atoms): 373 to 624 s each on 16 vCPUs (AMD EPYC, Intel Xeon).", "r²SCAN+rVV10 elastic constants in VASP, 6 runs (100 atoms): 603 to 1,161 s each on 16 vCPUs (AMD EPYC, Intel Xeon).", "HSE06 levels in VASP, 4 runs (100 atoms): 166 to 264 s each on 16 vCPUs (AMD EPYC, Intel Xeon).", "r²SCAN optical spectrum in VASP, 4 runs (100 atoms): 353 to 592 s each on 16 vCPUs (AMD EPYC, Intel Xeon)."]}